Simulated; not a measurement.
{"material": "amorphous Y₇₀Al₁₁Zr₁₀Hf₉ oxide", "nominal_atomic_percent": {"Al": 4.24, "Hf": 3.47, "O": 61.46, "Y": 26.97, "Zr": 3.85}, "how_its_cells_were_made": "The learned potential PET-MAD-S 1.6 cooled 6 melts of about 101 atoms (starting temperature 3400 to 4300 K) at 75 to 94 K/ps, with its pressure corrected to DFT's, to 45% of their starting temperature, and then to 300 K in a few ps. VASP, in r²SCAN+rVV10 without spin, then relaxed each glass's atoms and volume at 0 K. Springs kept the hot anions from pairing. So fast a quench leaves more disorder than a real glass has, and the composition may really crystallise or unmix.", "cell": "Number 4 of 6. One cell's values scatter about the glass's.", "atoms_in_the_cell": {"Al": 4, "Hf": 4, "O": 64, "Y": 28, "Zr": 4}, "structure": {"method": "A learned potential's quench, last relaxed in r²SCAN+rVV10 by our DFT code.", "cubic_cell_side_angstrom": 11.168, "positions_angstrom": {"Al": [[9.63, 3.86, 4.74], [10.27, 1.27, 6.38], [7.36, 5.51, 8.64], [4.85, 1.63, 7.73]], "Hf": [[2.16, 11.13, 0.98], [11.12, 8.61, 0.6], [8.2, 11.0, 0.59], [2.1, 2.25, 9.7]], "O": [[0.82, 1.5, 0.01], [7.62, 8.29, 5.1], [6.79, 6.88, 7.47], [9.17, 10.08, 3.99], [5.07, 8.8, 9.38], [5.81, 2.44, 3.11], [4.14, 8.31, 6.11], [1.46, 0.75, 8.54], [3.63, 0.54, 2.27], [3.47, 1.21, 10.82], [10.81, 2.73, 5.58], [6.2, 1.57, 8.88], [9.03, 6.31, 8.41], [4.8, 8.17, 2.37], [5.51, 3.89, 11.04], [7.2, 9.89, 7.26], [3.67, 2.81, 8.3], [7.35, 9.55, 1.69], [8.15, 3.03, 4.26], [3.38, 5.72, 7.54], [8.97, 1.29, 10.44], [3.37, 6.55, 4.6], [1.67, 8.75, 7.93], [6.7, 5.41, 4.89], [10.93, 4.71, 0.18], [1.21, 9.88, 10.62], [3.59, 6.42, 10.7], [9.62, 7.83, 10.63], [1.04, 7.25, 10.57], [0.4, 5.91, 7.33], [2.27, 1.88, 5.59], [5.86, 10.84, 4.06], [4.31, 4.03, 5.33], [1.14, 8.12, 4.58], [10.03, 8.08, 6.36], [9.54, 5.61, 4.25], [10.71, 3.54, 3.15], [0.78, 0.87, 2.77], [8.35, 4.21, 9.49], [7.48, 6.4, 1.78], [10.0, 1.72, 8.05], [8.82, 4.23, 6.45], [1.55, 9.44, 2.06], [8.35, 3.8, 1.1], [10.09, 10.31, 0.56], [2.77, 3.84, 10.91], [3.25, 10.53, 4.94], [8.6, 0.71, 6.02], [3.74, 9.89, 0.29], [8.77, 1.13, 2.02], [10.41, 7.85, 2.37], [4.17, 11.15, 7.81], [6.2, 0.83, 0.63], [1.94, 5.79, 2.14], [5.57, 1.55, 6.14], [4.89, 4.97, 2.26], [1.1, 3.6, 8.62], [9.69, 9.94, 8.29], [7.32, 10.35, 10.0], [6.78, 6.36, 10.16], [1.54, 4.6, 4.72], [0.01, 11.01, 5.8], [6.08, 4.47, 7.89], [2.84, 2.94, 2.96]], "Y": [[1.98, 7.16, 6.49], [7.23, 2.74, 10.64], [7.15, 8.38, 9.07], [6.68, 3.5, 5.97], [0.32, 6.24, 3.59], [5.34, 10.05, 6.1], [10.86, 0.14, 9.68], [8.84, 5.76, 0.04], [4.39, 2.58, 1.26], [10.24, 2.59, 1.21], [3.2, 8.58, 3.83], [5.29, 10.26, 1.98], [5.38, 6.63, 0.92], [2.06, 10.78, 6.82], [4.38, 4.76, 9.38], [4.16, 1.41, 4.32], [0.15, 10.06, 3.71], [7.69, 0.92, 3.85], [2.27, 3.87, 6.75], [7.05, 4.4, 2.85], [5.1, 10.94, 9.98], [8.08, 0.51, 8.31], [8.53, 6.46, 6.06], [5.08, 6.29, 6.2], [8.23, 8.12, 3.01], [2.92, 8.45, 9.89], [10.21, 4.18, 8.17], [10.69, 7.79, 8.51]], "Zr": [[1.66, 5.46, 0.22], [8.91, 9.65, 6.03], [1.1, 2.48, 3.98], [3.45, 4.82, 3.67]]}}, "density": {"method": "The volume that VASP's r²SCAN+rVV10 gave after the learned potential's quench.", "known_error": "It was 4% from the measured density (root mean square) in 45 oxide glasses and dense films.", "g_per_cm3": 5.6}, "thermal_conductivity": {"method": "Calculated by the harmonic theory of Allen and Feldman, in r²SCAN+rVV10 without spin, by our plane-wave PAW DFT code. That relaxed the cell's atoms again at its volume, to 0.003 eV/Å, and found its force constants by perturbation theory, at 500 eV and Γ. They were interpolated to 4×4×4 wavevectors, with the long-ranged forces of the Born charges. A mode's diffusivity sums its couplings to the others by the heat flux, and we gave that sum's delta function a Gaussian's standard deviation of 1 meV, which is four spacings of the lower half of the modes. The modes have Bose–Einstein statistics, and the structure is frozen at every temperature. Anharmonicity, the long free paths of sound waves, any electrons' heat and a film's interfaces are left out.", "known_error": "It usually reads low, and it failed its check on films. For about 55 bulk oxide glasses at room temperature, it gave a median 0.8 of the measured value, and 0.65 to 1.1 for eight in ten. About a quarter of those were measured as diffusivities, which we multiplied by our own heat capacities. For 19 oxide and nitride films the median was 0.8 too, but that range was 0.5 to 1.6, and it predicted the changes between one laboratory's films no better than assuming none. In–Zn and In–Ga–Zn oxides read 0.45 to 0.75, and no oxide of Hf or Zr could be checked. Other temperatures are nearly unchecked, and the cold values can be much lower still, as Si₃N₄'s was at 100 K.", "at_300_k_w_per_m_k": 0.925, "along_x_y_and_z_at_300_k_w_per_m_k": [0.924, 0.935, 0.916], "by_temperature_w_per_m_k": {"100 K": 0.478, "150 K": 0.659, "200 K": 0.784, "250 K": 0.868, "300 K": 0.925, "400 K": 0.994, "500 K": 1.03, "600 K": 1.05}}, "dielectric_response": {"method": "Perturbation theory in r²SCAN+rVV10 by our DFT code, on a shifted 2×2×2 mesh, with the ions' part from the harmonic modes at Γ. One soft mode can dominate that part in a cell.", "known_error": "These weren't themselves checked against measurements. In 356 oxide cells both constants were a median 2% above those of a method in VASP, whose static constant erred by about 25% against measured oxides. That one was 1.6 to 1.8 times too high for five of nine films with much La or Zr, and only 0.4 to 0.6 of the four highest measured constants, those of Nb₂O₅, SrTa₂O₆, LaLuO₃ and a bismuth borate.", "electronic_dielectric_constant": 4.0, "static_dielectric_constant": 18.8, "mean_born_charges_e": {"Al": 2.78, "Hf": 4.91, "O": -2.42, "Y": 3.77, "Zr": 4.63}}, "run_times": ["r²SCAN+rVV10 relaxation, perturbation theory with a field and Allen–Feldman sums in our DFT code (104 atoms): 545 s on 16 vCPUs (AMD EPYC)."]}